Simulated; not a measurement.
{"formula": "Cs3Ce2ScS6", "space_group": "C2/m", "property": "relaxed structure and formation energy", "method": {"name": "r²SCAN+rVV10", "program": "dft", "known_error": "On compounds with a large volume per atom in our tests, it missed measured formation enthalpies by 0.06 eV per atom and volumes by 1.7% on average. Its competing phases and elements may have used any of our builds. Put on one zero, their energies agreed within 0.13 meV per atom in nine of ten, but about one magnetic run in fifty ended in another state."}, "notes": ["A learned potential took the relaxation's first steps, and DFT finished it. No distortion of lower symmetry was looked for, except any that an order of spins or orbitals brings, so the crystal may be unstable against one.", "The hull is built from a list of measured and predicted phases of these elements, in the same method. Most of those were relaxed by a learned potential and then loosely by DFT, which in a few left the potential's cell as it was.", "In our tests the cohesive energies of 22 transition metals missed by 0.4 eV per atom on average, and a compound carries its elements' errors in proportion.", "A label such as Cs1 counts that element's sites, in the structure's order.", "The formation energy is relative to bcc Cs, fcc Ce, hcp Sc (ferromagnetic in r²SCAN+rVV10, unlike the real metal; the moments lower that metal by about 40 meV per Sc atom) and orthorhombic S₈.", "Our list of phases has no other structure of this formula, so none was compared.", "r²SCAN leaves the 4f electron of trivalent Ce at the Fermi level, which can make an insulator a metal. A partly filled 4f shell has several states in r²SCAN, and a calculation can end in one that is up to 0.1 eV per atom above the lowest.", "Beside the open 4f shell of trivalent Ce, Eu or Yb, the gap in r²SCAN+rVV10 usually opens at the 4f levels, and was 4 to 8 times too narrow in our tests on five oxides.", "r²SCAN+rVV10 can choose the wrong magnetic order, or give one to a crystal that really has none.", "The moment on Ce is the spin alone, without the orbital moment, which opposes the spin and is usually larger."], "caution": "Some of these results are doubtful; see the notes after them.", "structure": {"cell": {"a": 7.145, "b": 12.371, "c": 8.346, "beta": 106.59}, "sites": [["Cs", "2a", 0, 0, 0], ["Cs", "4g", 0, 0.3299, 0], ["Ce", "4h", 0, 0.1664, 0.5], ["Sc", "2d", 0, 0.5, 0.5], ["S", "4i", 0.2499, 0, 0.6841], ["S", "8j", 0.2164, 0.3444, 0.682]], "relaxed_in": "r²SCAN+rVV10", "before_relaxation": {"source": "a calculated one from the Alexandria database", "space_group": "C2/m", "cell": {"a": 7.186, "b": 12.442, "c": 8.385, "beta": 106.6}, "sites": [["Cs", "2a", 0, 0, 0], ["Cs", "4g", 0, 0.3318, 0], ["Ce", "4h", 0, 0.1666, 0.5], ["Sc", "2d", 0, 0.5, 0.5], ["S", "4i", 0.246, 0, 0.6812], ["S", "8j", 0.2173, 0.3428, 0.6801]]}}, "values": {"formation_energy_eV_per_atom": -2.07, "energy_above_hull_meV_per_atom": 22, "cohesive_energy_eV_per_atom": 4.88, "band_gap_eV": 0.45, "gap_is_direct": false, "least_direct_gap_eV": 0.49, "density_g_per_cm3": 4.3, "volume_Å3_per_atom": 29.46, "magnetic_order": "ferromagnetic", "kind_of_order_is_decided_in_this_method": false, "net_moment_μB_per_formula_unit": 2.0, "dimensions_of_bonding": 3, "is_polar": false, "nearest_neighbours_Å": {"Sc–S": 2.66, "Ce–S": 2.86, "Cs–S": 3.43}, "neighbours": {"Cs1": "6 S (4 at 3.43 and 2 at 3.58 Å)", "Cs2": "6 S (2 at 3.44, 2 at 3.45 and 2 at 3.57 Å)", "Ce": "6 S (4 at 2.86 and 2 at 2.87 Å) [CeS₆ octahedron, angles 80 to 96°]", "Sc": "6 S (4 at 2.66 and 2 at 2.67 Å) [ScS₆ octahedron]", "S1": "1 Sc at 2.67 Å, 2 Ce at 2.87 Å and 3 Cs (2 at 3.45 and 1 at 3.58 Å)", "S2": "1 Sc at 2.66 Å, 2 Ce at 2.86 Å and 3 Cs (1 at 3.43, 1 at 3.44 and 1 at 3.57 Å)"}, "lowest_mixture_of_other_formulas": [{"formula": "CsCeS2", "space_group": "P6_3/mmc", "share_of_atoms": 0.667, "formation_energy_eV_per_atom": -2.132, "structure_is_by_analogy": true}, {"formula": "CsScS2", "space_group": "P6_3/mmc", "share_of_atoms": 0.333, "formation_energy_eV_per_atom": -2.014, "structure_is_by_analogy": true}], "energy_above_that_mixture_meV_per_atom": 22}, "notes_on_the_results": {"notes": ["The lowest orders that were compared lie within 1 meV per magnetic atom of each other, so in this method the crystal would order only below about 10 K, if at all, unless other pairs of spins couple more strongly.", "Through its 6 S, Ce shares edges with 3 Ce and 3 Sc. Through its 6 S, Sc shares edges with 6 Ce. That count leaves out Cs.", "The magnetic order is undecided, since the lowest states are too close to rank with confidence.", "The gap depends on the order: in r²SCAN+rVV10 and on the same k-points, another state, with opposed spins and no net moment, has a gap that is 0.08 eV wider.", "The band gap is indirect, from Γ to the zone-boundary point k = (0, 1, 0). Both edges of the gap belong to the majority spin. The least direct gap within one spin lies at the zone-boundary point k = (0, 1, 0). Here k is in the reciprocal axes of the conventional cell."]}, "run_times": {"relaxation_and_ground_state": ["The learned potential PET-MAD, first guess at the structure, which DFT may not use (12 atoms): 9 s on 4 vCPUs (Intel Xeon).", "r²SCAN+rVV10 single point (12 atoms, 30 k-points, spin-polarised): 1.7 min on 4 vCPUs (Intel Xeon).", "r²SCAN+rVV10 single point, 12 runs (spin-polarised): from 29 s (12 atoms, 63 k-points, light settings) to 94 s (12 atoms, 108 k-points) on 16 vCPUs (Intel Xeon), summing to 11 min.", "r²SCAN+rVV10 relaxation (12 atoms, 4×4×4 k-mesh, spin-polarised, 6 steps): 2.0 min on 16 vCPUs (Intel Xeon).", "r²SCAN+rVV10 single point (12 atoms, 63 k-points, light settings): 19 s on 4 vCPUs (Intel Xeon).", "r²SCAN+rVV10 single point, 4 runs (24 atoms, 32 k-points, spin-polarised, light settings): 31 to 54 s each on 16 vCPUs, summing to 2.6 min.", "r²SCAN+rVV10 single point with band energies, 3 runs (12 atoms, 108 k-points, spin-polarised): from 60 s (bands at 40 k-points) to 69 s (bands at 136 k-points) on 16 vCPUs, summing to 3.2 min.", "Together these used 5.2 vCPU-hours."]}}